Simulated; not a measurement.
{"formula": "ScNi2Ga", "space_group": "Fm-3m", "property": "optical response and colour of a metal", "method": {"name": "r²SCAN", "program": "dft", "known_error": "In our tests on 21 metals, its reflectance near 633 nm missed the measured one by 4 percentage points in the median, but by 19 to 28 in copper, TiN and AuAl₂, and in an earlier test by 38 in VN."}, "notes": ["The spectrum is that of independent particles, without local fields or spin–orbit coupling. The free electrons' damping isn't calculated, but taken as 0.1 eV. The transitions between bands are smeared by 0.1 eV, and their lifetimes, which would smooth peaks and dips, are left out.", "A reflectance is a flat surface's at normal incidence, and the colour is that of its mirror reflection in daylight. They and ε are means over polarisations. The film is free-standing and has that mean ε, and the sunlight is AM1.5G. The sphere is far smaller than the wavelength, and a value for a range is a mean over photon energy. The dip is the lowest clear local minimum from 390 to 750 nm, and its place is only rough.", "The lowest plasmon is taken as the first energy at which ε₁ rises through zero with an ε₂ under 2, or under 5 if that zero is sharp. The strongest peak of energy loss can lie far higher. Over 8 eV ε₁ often grazes zero, so the plasmon can be many eV wide, and another zero could have counted. Its energy hasn't been tested against measurement.", "The remaining notes are on the crystal's structure and ground state.", "A real form can lie above another if it is made at high pressure or temperature. DFT can also misrank two forms, as r²SCAN puts rutile above anatase, and hcp Co above bcc."], "structure": {"cell": {"a": 5.987}, "sites": [["Sc", "4a", 0, 0, 0], ["Ni", "8c", 0.25, 0.25, 0.25], ["Ga", "4b", 0.5, 0.5, 0.5]], "relaxed_in": "r²SCAN", "starting_structure": "a measured one from the Crystallography Open Database"}, "values": {"unscreened_plasma_energy_of_free_electrons_eV": 5.38, "lowest_plasmon_eV": 14.81, "interband_onset_eV": null, "reflectance_percent": {"450 nm": 39, "550 nm": 49, "633 nm": 49, "650 nm": 48}, "permittivity_at_633_nm": {"ε1": 0.01, "ε2": 15}, "dip_in_reflectance": {"wavelength_nm": 420, "reflectance_percent": 36}, "interband_ε2": {"0.5 eV": 26, "0.75 eV": 23, "1 eV": 24, "1.25 eV": 30, "1.5 eV": 15, "2 eV": 15, "3 eV": 9.0, "5 eV": 11}, "colour_CIELAB": {"L*": 76, "a*": -5, "b*": 10, "C*": 11}, "sunlight_absorbed_by_an_opaque_piece_percent": 42, "daylight_through_a_10_nm_film_percent": 30, "absorption_of_a_small_sphere_in_water_um2_per_um3": {"400 to 700 nm": 20, "700 to 1350 nm": 7.1}, "mean_interband_ε2_from_800_to_2500_nm": 24}, "ground_state": {"method": "r²SCAN", "program": "dft", "energy_above_hull_meV_per_atom": 26, "magnetic_order": "none"}, "notes_on_the_results": {"notes": ["The mean ε₁ first rises through zero at 1.86 eV, but with an ε₂ of 14 that is too damped to count as a plasmon. The lowest zero that is sharp, or has little loss, is the plasmon at 14.81 eV.", "Up to 8 eV, the mean ε₂ of the transitions between bands has local peaks of 34 at 1.2 eV, 13 at 4.7 eV and 7.2 at 7.0 eV. It is already over 1 at 0.3 eV, the lowest energy that is looked at, so no onset is given. A clear window, in which it stays under 1 just above the plasmon, is looked for only where the plasmon lies under 5 eV.", "Between 0.5 and 5 eV, a small sphere of it in water absorbs with its most prominent peak at 2.68 eV, where its cross-section for each volume is 28 μm² per μm³ and ε is −0.42 + 9.2i. By 5 eV that cross-section has risen further, to 47. The sphere's plasmon needs ε₁ near −3.5 and a small ε₂.", "The remaining notes are on the crystal's structure and ground state.", "Another structure of this formula, one from OQMD in space group P6_3/mmc, lies 7 meV per atom below the crystal."]}, "run_times": {"this_property": ["r²SCAN single point with independent-particle optics (4 atoms, 10×10×10 k-mesh, 33 empty bands): 61 s on 4 vCPUs (AMD EPYC)."]}}